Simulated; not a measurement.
{"formula": "PbTcI6", "space_group": "C2/m", "property": "magnetic ground state among collinear orders", "method": {"name": "r²SCAN+rVV10", "program": "dft", "known_error": "On insulators without a U in our tests, it told rightly whether a magnet has a net moment or is an antiferromagnet in 124 of 135, missed measured ordered moments by 0.4 μB on average, and gave an order to 9 of 22 that really have none. Its competing phases and elements may have used any of our builds. Put on one zero, their energies agreed within 0.13 meV per atom in nine of ten, but about one magnetic run in fifty ended in another state."}, "notes": ["The moments are spins alone, and a site's is that within a sphere whose radius is about 0.4 of its atom's shortest bond. That holds only a third to three quarters of a 4d or 5d ion's spin.", "The values with spin–orbit coupling rest on a further run, with no atom moved and the spins started along c. All the others leave it out.", "Without a U, the gap in r²SCAN+rVV10 of a compound with moments on an open d shell can be several times too narrow.", "With spin–orbit coupling a gap in r²SCAN+rVV10 is usually too narrow, so it needn't be nearer the real one than the gap without."], "caution": "Some of these results are doubtful; see the notes after them.", "structure": {"cell": {"a": 9.004, "b": 11.116, "c": 7.774, "beta": 113.75}, "sites": [["Pb", "2a", 0, 0, 0], ["Tc", "2c", 0, 0, 0.5], ["I", "4i", 0.2725, 0, 0.4267], ["I", "8j", 0.133, 0.1759, 0.7661]], "relaxed_in": "r²SCAN+rVV10", "starting_structure": "a calculated one from the Alexandria database"}, "values": {"magnetic_order": "antiferromagnetic", "kind_of_order_is_decided_in_this_method": true, "net_moment_μB_per_formula_unit": 0.0, "site_moments_μB": {"Tc": [2.27, -2.27]}, "with_spin_orbit": {"sizes_of_spin_moments_μB": {"Tc": 2.25}}, "without_it_on_the_same_k_points": {"sizes_of_spin_moments_μB": {"Tc": 2.27}}, "list_of_orders": [{"order": "the ground state's order (spins opposed in all of the Tc–Tc pairs at 7.17 Å and all at 7.76 Å)", "energy_meV_per_magnetic_atom": -11.1}, {"order": "spins opposed in all of the Tc–Tc pairs at 7.17 Å and none at 7.76 Å", "energy_meV_per_magnetic_atom": -9.5}, {"order": "spins opposed in half of the Tc–Tc pairs at 7.17 Å and all at 7.76 Å", "energy_meV_per_magnetic_atom": -7.5}, {"order": "spins opposed in half of the Tc–Tc pairs at 7.17 Å and none at 7.76 Å", "energy_meV_per_magnetic_atom": -5.0}, {"order": "parallel spins", "energy_meV_per_magnetic_atom": 0}]}, "ground_state": {"method": "r²SCAN+rVV10", "program": "dft", "energy_above_hull_meV_per_atom": 68}, "notes_on_the_results": {"notes": ["By their coarse meshes of k-points, the list's energies can be several meV off.", "Spins are opposed in all of the Tc–Tc pairs at 7.15 Å and in all at 7.77 Å. With its spins parallel, the net moment is 3.00 μB per formula unit, which counts the spin outside the spheres too.", "This is the lowest state found from 11 collinear starts. The list's distances and energies, per Tc, are from rougher runs with fewer k-points, on the structure relaxed from parallel spins. With the two compared states relaxed and with the full k-points, this state lies 11.3 meV per Tc below parallel spins. The list leaves out further states, from −4.3 up.", "The ground state's band edges weren't searched for again with spin–orbit coupling, so its gap with that may be too wide."]}}